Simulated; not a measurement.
{"material": "amorphous Al₀.₈Si₀.₂O₀.₉₇N₀.₄₂ on 4H-SiC", "family": "amorphous insulators on GaN and silicon carbide", "design": {"channel": "4H-SiC", "host": "Al", "guest": "Si", "share": 0.2, "nitrogen": 0.3}, "what": "one cell of amorphous Al₀.₈Si₀.₂O₀.₉₇N₀.₄₂", "formula": "Al42N22O52Si11", "method": "Quenched from the melt with the learned potential PET-MAD, which also gave the vibrations, and relaxed with its cell in r²SCAN (our DFT code). The gap with vibrations is from one snapshot, so its difference from the gap at rest is noisy. A gap is at Γ. It passes over one filled level for every 20 anions, and up to as many empty ones that are spread over fewer than ten atoms. Our DFT code is version 0.2.0, and VASP is version 6.6.1, in our patched build r10. PET-MAD gives forces in two ways, as the gradient of its energy and by a quicker direct prediction, which needn't agree with it. This cell was quenched with the gradient, and the glasses in the method's own check against measurements with the direct forces. The optical permittivity is from r²SCAN in VASP.", "check_against_measurements": {"summary": "Barriers for holes were compared with 18 photoemission values from three groups, mostly of simple oxides on GaN. A change of insulator within one group's values was 0.63 eV off, against 1.03 eV for predicting no change, but among the metal oxides alone it was hardly better than predicting no change. Barriers for electrons failed the same check (1.6 eV off, no better than no change), and oxynitrides, the interface's own dipole and the other properties are unchecked.", "properties": {"barrier for holes": {"bar": "missed, with an error in a change of 0.63 eV, where 0.5 was allowed and predicting no change gives 1.03", "least_change_taken_as_resolved": "0.65 eV"}}, "failed": {"barrier for electrons": "an error in a change of 1.63 eV, against a bar of 0.50 and 1.60 for predicting no change"}}, "known_limit": "Against 12 measured cases on GaN and SiC, ten of this method's conduction edges were within about 0.8 eV, as often high as low. MgO's was about 3 eV too low, and that of an oxide of Al and Ti 1.5 eV too high. So a change in the barrier for electrons between insulators was no better than predicting none.", "caveats": ["By our own rule, a cell is partly crystallised if its cations' strongest Bragg peak is over half a perfect crystal's. Glassy ones have 0.15 to 0.4 of it, and some lie between.", "The hybrid's gaps of these glasses can miss those of real films by about 2 eV either way. Silica's is 9.9 eV against a measured 8.9 (Afanas'ev and Stesmans, 2000), and MgO's barriers on GaN are 2.3 eV for holes and 0.1 for electrons, against a measured 1.2 and 2.8 (Supardan and colleagues, 2019)."], "quench_ps": 13.8, "partly_crystallised": false, "density_g_cm3": 3.015, "optical_permittivity_zz": 3.127, "gap_ev": {"r2scan": 3.45, "hse06": 4.363, "dielectric_dependent_pbe0": 5.735, "dielectric_dependent_pbe0_with_vibrations": 5.558}, "cations": {"Al": {"anions_around": 4.31, "median_bond_angstrom": 1.832}, "Si": {"anions_around": 4.0, "median_bond_angstrom": 1.687}}, "largest_force_left_ev_angstrom": 0.036, "structure_from_learned_potential": {"lattice_angstrom": [[11.244, 0.0, 0.0], [0.0, 11.244, 0.0], [0.0, 0.0, 11.244]], "sites_fractional": [["O", 0.7737, 0.2958, 0.8891], ["O", 0.9433, 0.7542, 0.2434], ["Al", 0.2105, 0.6294, 0.0684], ["O", 0.8822, 0.5369, 0.9104], ["O", 0.0717, 0.7136, 0.0562], ["Al", 0.6603, 0.0808, 0.7191], ["O", 0.2806, 0.339, 0.9032], ["O", 0.1553, 0.7668, 0.3563], ["N", 0.0832, 0.3726, 0.2778], ["Al", 0.6527, 0.657, 0.4139], ["N", 0.8235, 0.7234, 0.0375], ["Al", 0.9717, 0.168, 0.0713], ["O", 0.5267, 0.386, 0.7936], ["Al", 0.7856, 0.5409, 0.2601], ["O", 0.5752, 0.0817, 0.1785], ["Al", 0.2316, 0.8486, 0.2509], ["O", 0.6833, 0.4465, 0.6557], ["Al", 0.0437, 0.4194, 0.4269], ["Al", 0.9118, 0.3732, 0.9015], ["O", 0.3143, 0.2832, 0.3982], ["Al", 0.6077, 0.5391, 0.7799], ["Al", 0.4635, 0.1994, 0.15], ["Al", 0.8423, 0.8897, 0.0562], ["Al", 0.8064, 0.482, 0.564], ["O", 0.8074, 0.1377, 0.0777], ["O", 0.7194, 0.6558, 0.8177], ["Al", 0.4733, 0.9665, 0.2486], ["Al", 0.7964, 0.1499, 0.4985], ["N", 0.746, 0.1799, 0.3463], ["Al", 0.6484, 0.8189, 0.2124], ["Al", 0.4463, 0.6625, 0.2147], ["O", 0.1456, 0.4912, 0.0813], ["O", 0.5805, 0.3653, 0.4566], ["O", 0.7597, 0.5356, 0.4195], ["O", 0.3979, 0.1553, 0.9948], ["N", 0.4916, 0.8062, 0.141], ["O", 0.094, 0.9319, 0.858], ["O", 0.6887, 0.4245, 0.2137], ["Al", 0.3736, 0.5879, 0.6183], ["Al", 0.2414, 0.3499, 0.2708], ["N", 0.608, 0.1365, 0.8623], ["Si", 0.2463, 0.6818, 0.8081], ["Si", 0.2751, 0.2412, 0.0043], ["N", 0.3069, 0.6964, 0.9516], ["Al", 0.0093, 0.2974, 0.6387], ["Al", 0.6479, 0.3031, 0.3253], ["N", 0.006, 0.3871, 0.7714], ["O", 0.6637, 0.1908, 0.6036], ["O", 0.9385, 0.1687, 0.5747], ["N", 0.499, 0.6346, 0.7081], ["N", 0.6504, 0.5141, 0.977], ["O", 0.3134, 0.6709, 0.4954], ["O", 0.7543, 0.9277, 0.1791], ["Al", 0.2373, 0.0447, 0.1278], ["Si", 0.9418, 0.6777, 0.1242], ["O", 0.2838, 0.675, 0.208], ["O", 0.9857, 0.9434, 0.0669], ["O", 0.0285, 0.9432, 0.5975], ["O", 0.9173, 0.3858, 0.5175], ["Si", 0.7592, 0.6129, 0.9531], ["N", 0.9167, 0.7756, 0.4844], ["Si", 0.9214, 0.9204, 0.4934], ["N", 0.6774, 0.7437, 0.5447], ["Al", 0.0745, 0.8349, 0.729], ["Al", 0.5778, 0.3315, 0.6128], ["Si", 0.0574, 0.0757, 0.3203], ["O", 0.1336, 0.369, 0.5523], ["Al", 0.6377, 0.9019, 0.5082], ["Si", 0.3829, 0.8215, 0.0188], ["N", 0.1623, 0.1403, 0.0127], ["Al", 0.5691, 0.774, 0.6731], ["O", 0.3705, 0.0449, 0.7691], ["O", 0.4529, 0.9057, 0.928], ["N", 0.254, 0.8873, 0.0829], ["O", 0.2635, 0.0356, 0.5838], ["N", 0.894, 0.8083, 0.7449], ["N", 0.3633, 0.2648, 0.6656], ["O", 0.5002, 0.6694, 0.368], ["Si", 0.2862, 0.1376, 0.6907], ["O", 0.3628, 0.8785, 0.3328], ["Al", 0.9219, 0.6449, 0.7942], ["Al", 0.095, 0.0841, 0.5755], ["Al", 0.6163, 0.2958, 0.9019], ["Al", 0.1161, 0.4991, 0.7581], ["O", 0.3945, 0.4517, 0.5384], ["N", 0.2768, 0.53, 0.7438], ["O", 0.487, 0.5284, 0.1551], ["Al", 0.1046, 0.8677, 0.0056], ["Al", 0.0883, 0.0948, 0.8646], ["O", 0.8155, 0.0608, 0.7542], ["Al", 0.4349, 0.3929, 0.386], ["O", 0.0779, 0.5733, 0.4135], ["O", 0.9743, 0.3353, 0.0501], ["Al", 0.471, 0.0546, 0.8952], ["O", 0.5952, 0.9013, 0.3474], ["O", 0.3135, 0.4864, 0.3225], ["O", 0.7021, 0.6785, 0.2618], ["Al", 0.4135, 0.7851, 0.4467], ["Al", 0.7899, 0.1242, 0.914], ["O", 0.7777, 0.947, 0.9277], ["Al", 0.0112, 0.7157, 0.3763], ["O", 0.8769, 0.5907, 0.6498], ["N", 0.1372, 0.1591, 0.7202], ["Si", 0.0312, 0.4307, 0.1496], ["O", 0.5016, 0.3017, 0.2671], ["O", 0.0012, 0.1548, 0.2201], ["Si", 0.792, 0.9157, 0.7847], ["O", 0.3668, 0.0789, 0.2083], ["Al", 0.2287, 0.6181, 0.3688], ["O", 0.1553, 0.9911, 0.2538], ["Si", 0.5909, 0.4501, 0.0986], ["O", 0.3061, 0.2923, 0.1382], ["Al", 0.3437, 0.9174, 0.66], ["N", 0.2459, 0.8015, 0.7145], ["N", 0.9222, 0.5352, 0.1737], ["Al", 0.7321, 0.0873, 0.2079], ["Al", 0.3625, 0.3865, 0.7828], ["O", 0.554, 0.3164, 0.0484], ["O", 0.7851, 0.9847, 0.5144], ["O", 0.9515, 0.1501, 0.9128], ["Al", 0.8275, 0.7328, 0.6058], ["O", 0.9568, 0.9874, 0.3733], ["N", 0.6538, 0.9128, 0.7147], ["N", 0.0866, 0.6578, 0.7986], ["N", 0.4733, 0.8711, 0.5699], ["O", 0.1171, 0.1401, 0.4316], ["Al", 0.2847, 0.3335, 0.5415]]}, "structure_after_r2scan": {"lattice_angstrom": [[11.172, 0.154, -0.296], [0.154, 11.354, -0.057], [-0.296, -0.057, 11.22]], "sites_fractional": [["O", 0.7718, 0.2981, 0.8828], ["O", 0.9504, 0.7592, 0.2429], ["Al", 0.2122, 0.6252, 0.0658], ["O", 0.8849, 0.5393, 0.9113], ["O", 0.0726, 0.7119, 0.0566], ["Al", 0.6518, 0.0872, 0.7127], ["O", 0.2848, 0.3395, 0.9073], ["O", 0.1614, 0.762, 0.3605], ["N", 0.0844, 0.3713, 0.2778], ["Al", 0.6565, 0.6602, 0.4118], ["N", 0.8254, 0.7288, 0.0356], ["Al", 0.9567, 0.1803, 0.0742], ["O", 0.5296, 0.3855, 0.7822], ["Al", 0.7892, 0.5472, 0.2586], ["O", 0.569, 0.0745, 0.1813], ["Al", 0.228, 0.8426, 0.2517], ["O", 0.6929, 0.4544, 0.6578], ["Al", 0.0468, 0.4194, 0.4272], ["Al", 0.9089, 0.3775, 0.8952], ["O", 0.3256, 0.2781, 0.3984], ["Al", 0.6139, 0.5409, 0.7846], ["Al", 0.4557, 0.1902, 0.1607], ["Al", 0.8403, 0.892, 0.0555], ["Al", 0.8127, 0.4853, 0.5648], ["O", 0.7975, 0.1408, 0.0769], ["O", 0.7277, 0.6625, 0.8123], ["Al", 0.4672, 0.9597, 0.2543], ["Al", 0.7891, 0.1513, 0.4973], ["N", 0.7489, 0.1838, 0.3414], ["Al", 0.6496, 0.8252, 0.2148], ["Al", 0.4492, 0.6642, 0.2135], ["O", 0.1454, 0.4907, 0.0844], ["O", 0.5968, 0.379, 0.4472], ["O", 0.7671, 0.5411, 0.4177], ["O", 0.405, 0.1563, 0.001], ["N", 0.4903, 0.8074, 0.1456], ["O", 0.0899, 0.9325, 0.8597], ["O", 0.6933, 0.432, 0.2059], ["Al", 0.3799, 0.5756, 0.6237], ["Al", 0.243, 0.3464, 0.2715], ["N", 0.6059, 0.1349, 0.8606], ["Si", 0.2443, 0.6797, 0.8079], ["Si", 0.2774, 0.2391, 0.0045], ["N", 0.3062, 0.6975, 0.9546], ["Al", 0.014, 0.2957, 0.6389], ["Al", 0.6577, 0.3134, 0.3158], ["N", 0.0064, 0.3878, 0.7711], ["O", 0.6557, 0.1988, 0.5994], ["O", 0.9332, 0.1716, 0.5743], ["N", 0.5015, 0.6366, 0.7118], ["N", 0.6501, 0.5288, 0.9679], ["O", 0.3216, 0.6541, 0.4966], ["O", 0.7527, 0.9297, 0.1762], ["Al", 0.2271, 0.043, 0.1329], ["Si", 0.9457, 0.6812, 0.1252], ["O", 0.285, 0.671, 0.2095], ["O", 0.9852, 0.938, 0.068], ["O", 0.0219, 0.9436, 0.5962], ["O", 0.9231, 0.3887, 0.5159], ["Si", 0.7629, 0.6201, 0.9507], ["N", 0.9133, 0.7777, 0.4775], ["Si", 0.915, 0.9216, 0.4868], ["N", 0.6774, 0.7433, 0.5468], ["Al", 0.0709, 0.8392, 0.7279], ["Al", 0.5825, 0.3514, 0.6057], ["Si", 0.0545, 0.0725, 0.3219], ["O", 0.1409, 0.363, 0.5515], ["Al", 0.6322, 0.9013, 0.5159], ["Si", 0.3808, 0.8229, 0.022], ["N", 0.1675, 0.1404, 0.0101], ["Al", 0.5718, 0.771, 0.6739], ["O", 0.3653, 0.0372, 0.7764], ["O", 0.4514, 0.9061, 0.9366], ["N", 0.2511, 0.8864, 0.086], ["O", 0.2518, 0.031, 0.5902], ["N", 0.8956, 0.812, 0.742], ["N", 0.3501, 0.2529, 0.6776], ["O", 0.5017, 0.6669, 0.3677], ["Si", 0.2758, 0.1309, 0.6997], ["O", 0.3624, 0.8711, 0.3345], ["Al", 0.9211, 0.6487, 0.7963], ["Al", 0.0844, 0.0824, 0.5769], ["Al", 0.6147, 0.294, 0.8947], ["Al", 0.1172, 0.4968, 0.7621], ["O", 0.4183, 0.4292, 0.554], ["N", 0.2789, 0.5266, 0.7431], ["O", 0.4882, 0.5351, 0.1436], ["Al", 0.1012, 0.8636, 0.0043], ["Al", 0.0825, 0.0937, 0.8689], ["O", 0.8106, 0.065, 0.7513], ["Al", 0.4433, 0.3869, 0.3854], ["O", 0.0822, 0.5717, 0.4135], ["O", 0.9692, 0.3401, 0.0491], ["Al", 0.4728, 0.0526, 0.9012], ["O", 0.5964, 0.9024, 0.3514], ["O", 0.3182, 0.4794, 0.3259], ["O", 0.7031, 0.6841, 0.2615], ["Al", 0.4092, 0.7746, 0.4504], ["Al", 0.785, 0.1237, 0.9108], ["O", 0.7779, 0.949, 0.9216], ["Al", 0.0161, 0.7162, 0.3793], ["O", 0.8853, 0.5952, 0.6476], ["N", 0.1263, 0.1556, 0.7249], ["Si", 0.0317, 0.4344, 0.1497], ["O", 0.507, 0.3011, 0.2628], ["O", 0.0046, 0.1536, 0.2169], ["Si", 0.7923, 0.921, 0.778], ["O", 0.3601, 0.0763, 0.2162], ["Al", 0.2321, 0.6111, 0.3666], ["O", 0.1524, 0.9861, 0.2588], ["Si", 0.5932, 0.4593, 0.0854], ["O", 0.3066, 0.2891, 0.1413], ["Al", 0.3369, 0.9107, 0.6619], ["N", 0.2384, 0.7983, 0.7147], ["N", 0.9243, 0.5415, 0.1742], ["Al", 0.7274, 0.0878, 0.2067], ["Al", 0.3622, 0.3789, 0.7844], ["O", 0.558, 0.3296, 0.0347], ["O", 0.7804, 0.9867, 0.5107], ["O", 0.9459, 0.1467, 0.9193], ["Al", 0.8329, 0.735, 0.6005], ["O", 0.9517, 0.9892, 0.3701], ["N", 0.6523, 0.9188, 0.7031], ["N", 0.0879, 0.6528, 0.8054], ["N", 0.465, 0.8655, 0.5723], ["O", 0.1119, 0.1387, 0.4357], ["Al", 0.2922, 0.3191, 0.5427]]}, "run_times": ["r²SCAN and HSE06 on the channel's crystal in our DFT code (8 atoms): 8 s on 16 vCPUs (Intel Xeon).", "melt and quench of the insulator on the channel with PET-MAD, 10 runs (298 atoms): 850 to 2,720 s each on 16 vCPUs (AMD EPYC, Intel Xeon).", "r²SCAN relaxation of the stack in our DFT code, 10 runs (394 atoms): 168 to 288 s each on 16 vCPUs (Intel Xeon).", "melt, quench and vibrations of the glass with PET-MAD, on its energy's gradient, 6 runs (127 atoms): 3,241 to 4,919 s each on 4 vCPUs (AMD EPYC, Intel Xeon).", "r²SCAN relaxation of the glass in our DFT code, 6 runs (127 atoms): 77 to 167 s each on 16 vCPUs (AMD EPYC).", "levels of the glass in our DFT code, once with HSE06 and twice with dielectric-dependent PBE0, 6 runs (127 atoms): 122 to 222 s each on 16 vCPUs (AMD EPYC, Intel Xeon)."]}